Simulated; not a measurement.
{"formula": "SrFe2O4", "space_group": "P2_1/c", "property": "magnetocrystalline anisotropy and orbital moments", "method": {"name": "r²SCAN with spin–orbit coupling, in the projected form, by second variation, without the spins' canting", "program": "dft", "known_error": "On insulators with first-row d³ or high-spin d⁵ ions in our tests, it missed the measured anisotropy by up to 0.35 meV per magnetic atom. On eight of those in the DFT code, second variation missed by up to 0.13 meV, which was half of that crystal's measured value, and gave the wrong sign for one with a tiny anisotropy. r²SCAN has no unique form for spins that can tilt. On 60 random magnets with small cells, in the DFT code but with older PAW data and coarser k-meshes, the spin–orbit part in its multicollinear form, which we trust less, differed from the projected form's by a median of 21%, and had the other sign for 6."}, "notes": ["The anisotropy is for 0 K, and includes the dipolar energy. We haven't tested the orbital moments against measurements.", "The remaining notes are on the crystal's structure and ground state.", "In our tests on oxides, the gap in r²SCAN with a U missed measured ones by 0.5 eV on average, and was about as often too wide as too narrow.", "r²SCAN+U can choose the wrong magnetic order, or give one to a crystal that really has none."], "caution": "Some of these results are doubtful; see the notes after them.", "values": {"anisotropy_constant_MJ_per_m3": 0.066, "anisotropy_energy_meV_per_magnetic_atom": 0.021, "easy_axis": "[1 0 0.10]", "hard_axis": "b", "direction_is_clear_of_the_known_error": false, "orbital_moments_μB": {"spins along [1 0 0.10]": {"Fe1": 0.015, "Fe2": 0.015, "Fe3": 0.016, "Fe4": 0.015}, "spins along [0.84 0 1]": {"Fe1": 0.016, "Fe2": 0.016, "Fe3": 0.016, "Fe4": 0.017}}}, "structure": {"cell": {"a": 8.098, "b": 10.903, "c": 12.066, "beta": 130.72}, "sites": [["Sr", "4e", 0.2087, 0.1546, 0.2055], ["Sr", "4e", 0.228, 0.6075, 0.2341], ["Fe", "4e", 0.1631, 0.1129, 0.9068], ["Fe", "4e", 0.2529, 0.6143, 0.931], ["Fe", "4e", 0.3432, 0.1385, 0.5671], ["Fe", "4e", 0.3923, 0.6356, 0.5923], ["O", "4e", 0.0783, 0.5296, 0.7527], ["O", "4e", 0.0957, 0.2404, 0.4512], ["O", "4e", 0.1767, 0.7165, 0.4121], ["O", "4e", 0.2482, 0.5199, 0.0585], ["O", "4e", 0.304, 0.0248, 0.0809], ["O", "4e", 0.332, 0.1153, 0.8519], ["O", "4e", 0.4568, 0.1345, 0.4763], ["O", "4e", 0.4675, 0.7232, 0.7531]], "relaxed_in": "r²SCAN+U (U = 2.5 eV on Fe)", "starting_structure": "a measured one from the Crystallography Open Database"}, "ground_state": {"method": "r²SCAN+U", "program": "dft", "energy_above_hull_meV_per_atom": 2, "magnetic_order": "antiferromagnetic"}, "notes_on_the_results": {"notes": ["In the calculated order, spins are opposed in all of the Fe2–Fe3 pairs at 3.04 Å and in all of the Fe1–Fe3 pairs at 3.09 Å. An element's sites are numbered as they come in the structure. The real crystal's pattern can be another.", "Spin–orbit coupling is added to the collinear state by second variation. In r²SCAN the spin moments within atomic spheres are Fe1 ±3.51, Fe2 ±3.53, Fe3 ±3.49, Fe4 ±3.54 μB. This calculation leaves out the U, so its moments and gap differ from the ground state's. Without spin–orbit coupling, and on a rough k-mesh, the gap is about 2.5 eV.", "The easiest direction comes out as [1 0 0.10]. Spins along [0.84 0 1] cost 0.0209 meV per magnetic atom more, and along b, the hardest, 0.0232. The barrier between the first two is K = 0.066 MJ/m³. K is less than semilocal functionals usually miss by in an insulator, so which direction is easier isn't settled.", "In meV per magnetic atom, the energy along [0.84 0 1] less that along [1 0 0.10] is made of +0.0041 from spin–orbit coupling in second variation and +0.0168 from the dipolar fields between the atoms (without a sample's shape). Half the change in each element's spin–orbit energy is Sr −0.0031, Fe +0.0058, O +0.0014. That splits what two elements cause together equally between them, and would add up to the first part if second order were exact.", "Orbital moments are means over a site's atoms, projected on orthogonalised (Löwdin) atomic orbitals, in second variation, and positive where parallel to the atom's spin.", "The dipolar part is summed over the spin density of the run without spin–orbit coupling. It leaves out each atom's field on itself, taking an atom to be all the points that lie nearest to it. With touching spheres as the atoms, it would be +0.0193 meV per magnetic atom, in place of +0.0168.", "In its projected form, r²SCAN sees the spin density only along the direction that is being tested, so a tilt of the spins away from that direction has no exchange field. Symmetry lets the spins cant when they lie along some of these directions. The projected form leaves out the energy of that canting, which can exceed the whole anisotropy, and reverse its sign. Second variation in the multicollinear form, which includes canting but can also give an ion a false anisotropy, above all one of spin ½, would make the whole energy along [0.84 0 1] less that along [1 0 0.10] +0.0253 meV per magnetic atom, in place of +0.0209.", "The finest k-mesh has 128 points, with a smearing of 0.05 eV. The directions are compared by their free energies at that smearing. The PAW data and the cutoff, of 594 eV, are the defaults of the DFT code."]}, "run_times": {"this_property": ["r²SCAN single point (56 atoms, 16 k-points, spin-polarised): 29 s on 16 vCPUs (Intel Xeon).", "NumPy and SciPy, dipolar sum over the spin density: 36 s on 16 vCPUs (Intel Xeon).", "r²SCAN single point with force-theorem magnetic anisotropy, continued from the converged state, 3 runs (56 atoms, 16 k-points, spin-polarised): from 1.8 min to 8.0 min (128-point k-mesh for the non-self-consistent bands) on 16 vCPUs (Intel Xeon), summing to 17 min.", "Together these used 4.8 vCPU-hours."]}}